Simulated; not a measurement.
{"formula": "MgZnO2", "space_group": "I-42d", "property": "surface energy and band edges", "of": {"face": "(1 0 2)", "termination": "MgZnO2, with MgZnO2 at 1.61 Å beneath it as cut"}, "method": {"name": "r²SCAN on a slab, with HSE06 for the band edges that are marked so", "program": "dft", "known_error": "In our tests on ten faces, ionisation energies were on average 0.4 eV off in HSE06 and 0.8 in r²SCAN, and up to 1.1 and 1.7 too low (MgO), and seven faces' affinities 0.3 and 0.4 eV off on average, and up to 0.9 and 1.2; the surface energy is untested."}, "notes": ["The band edges are the crystal's own, and leave out the face's states in the gap.", "The cut breaks 6.8 Mg–O (1.96 Å) and 6.8 Zn–O (1.98 Å) bonds per nm², for the two new faces together.", "The slab is bare and stoichiometric. A learned potential (PET-OMat) chose its cut and starting positions, from which r²SCAN relaxed it, with its middle held. A reconstruction may have been missed.", "The remaining notes are on the crystal's structure and ground state.", "The gap in r²SCAN is typically 20 to 30% too narrow, by our tests."], "caution": "The crystal's structure or ground state is in some doubt; see the notes after the results.", "values": {"surface_energy_J_per_m2": 1.35, "ionisation_energy_eV": 6.04, "electron_affinity_eV": 3.48, "ionisation_energy_hse06_eV": 6.87, "electron_affinity_hse06_eV": 3.11, "gap_at_face_eV": 2.31, "filled_surface_states_above_valence_top_eV": 0.25, "tensile_surface_stress_averaged_over_directions_N_per_m": -0.8, "outer_atoms_move_out_from_slab_middle_A": {"O": -0.02, "Mg": -0.13, "Zn": -0.24}}, "structure": {"cell": {"a": 4.541, "c": 9.161}, "sites": [["Mg", "4a", 0, 0, 0], ["Zn", "4b", 0, 0, 0.5], ["O", "8d", 0.2472, 0.25, 0.125]], "relaxed_in": "r²SCAN", "starting_structure": "a calculated one from the Alexandria database", "slab": {"atoms": 88, "thickness_A": 17.7, "surface_cell": {"a": 4.54, "b": 12.9, "gamma": 90.0}}}, "ground_state": {"method": "r²SCAN", "program": "dft", "energy_above_hull_meV_per_atom": 69, "magnetic_order": "none"}, "notes_on_the_results": {"notes": ["The remaining notes are on the crystal's structure and ground state.", "Another structure of this formula, one from the Materials Project in space group R-3m, lies 19 meV per atom below the crystal."]}, "run_times": {"this_property": ["The learned potential PET-OMat, first guess at the structure, which DFT may not use (8 atoms): 9 s on 4 vCPUs (AMD EPYC).", "The learned potential PET-OMat, screening and relaxations of candidate slabs, 3 runs (at most 128 atoms): from 32 s (1 face) to 7.6 min (13 faces) on 16 vCPUs (AMD EPYC), summing to 9.4 min.", "r²SCAN relaxation in a fixed cell, 6 runs (cell with vacuum): from 15 s (32 atoms, 9 k-points, 4 steps) to 57 s (88 atoms, 8 k-points, 5 steps) on 16 vCPUs (Intel Xeon), summing to 3.0 min.", "r²SCAN single point, 7 runs: from 7 s (8 atoms, 128 k-points) to 37 s (48 atoms, 6 k-points, cell with vacuum) on 4 vCPUs (Intel Xeon), summing to 2.4 min.", "r²SCAN single point, 5 runs (cell with vacuum): from 23 s (48 atoms, 16 k-points) to 60 s (88 atoms, 10 k-points) on 16 vCPUs (Intel Xeon), summing to 2.9 min.", "r²SCAN single point with band energies, 3 runs (cell with vacuum): from 56 s (48 atoms, 16 k-points, bands at 38 k-points) to 2.0 min (88 atoms, 10 k-points, bands at 18 k-points) on 16 vCPUs (Intel Xeon), summing to 4.6 min.", "r²SCAN single point with band energies, 2 runs (8 atoms, bands at 1 k-point): 4 s (75 k-points) and 5 s (5×5×5 k-mesh) on 4 vCPUs (Intel Xeon).", "HSE06 single point, 4 runs: from 9 s (8 atoms, 5×5×5 k-mesh) to 84 s (48 atoms, 6 k-points, cell with vacuum) on 16 vCPUs (Intel Xeon), summing to 3.6 min.", "Together these used 6.5 vCPU-hours.", "These runs were for 3 cuts of its faces together."]}}